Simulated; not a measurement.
{"material": "HfAl₃ on SiGe(110)", "family": "metallic compounds on silicon and germanium", "design": {"semiconductor": "SiGe", "face": "(110)", "contact": "HfAl3"}, "name": "HfAl₃ on SiGe(110)", "semiconductor": "SiGe", "semiconductor_face": "(110)", "contact": "HfAl3", "contact_structure": "D0₂₃", "contact_space_group": "I4/mmm", "spin": "none, so any magnetic order is left out", "terminating_element": null, "segregated_element": null, "method": "Periodic cells of alternating semiconductor and contact, each with two interfaces and its own orientation of the contact, which takes the strain. The learned potential PET-MAD chose each cell's endings and arrangement. Our DFT code then relaxed all but the semiconductor's middle in r²SCAN (PAW, 480 eV). A barrier joins r²SCAN's Fermi level to the bulk's HSE06 band edges through the electrostatic potential in that middle, with spin–orbit coupling in the valence edge. It and the interface energy are means of the cell's two interfaces. The interface energy is against the bulk semiconductor and the strained contact, whose strain energy is the learned potential's, at the chemical potentials given, which are in the middle of any range that is left free, and against the pure element for any added atoms. That with no reservoir has each cell at the potentials that favour it least, of those that the two crystals allow. A relaxation has settled once its forces are under 0.12 eV/Å and the next step promises under 0.03 eV, or once they are under 0.35 eV/Å and two steps have gained under 0.03 eV.", "check_against_measurements": {"summary": "This method failed its comparison with measurements on such contacts. Against published barriers of 12 compound contacts on Si and Ge, half of them sputtered nitrides and most with one reading, it was 0.30 eV off (root mean square). The difference between two contacts was 0.36 eV off, which is worse than the 0.26 eV of predicting none, and had the right sign in only 7 of 18 pairs that differ by 0.2 eV or more. Three of the nitrides, including the worst miss, had an amorphous layer at the interface, which the calculation lacks, but it fails without them too. SiGe and interface energies are unchecked. So these values are this method's, and aren't known to be a real contact's.", "properties": {}}, "notes": ["with one cell, the barrier is that of the arrangement found, and another search could give a different one", "every interface is clean and at 0 K; the search lets the outer 3 to 4 Å of each crystal mix, which for a reactive metal can take up most or all of the contact, as that may be only 11 Å thick", "the search is short and can miss the lowest arrangement, and the barriers have no image lowering or band bending", "the k-mesh is shifted to leave out the zone's centre, so states at a band's very edge aren't sampled; a negative barrier means that the Fermi level lies in the band, and its size is rough", "VASP supplied the band edges' small steps from the k-mesh to the true extrema, and the spin–orbit shift", "SiGe is an ordered crystal, which stands for the alloy with equal parts"], "electron_barrier_eV": 0.58, "hole_barrier_eV": 0.46, "hse06_band_gap_eV": 1.03, "interface_energy_J_per_m2": 1.03, "interface_energy_with_no_reservoir_J_per_m2": 1.25, "values_are": "means over the cells", "cells_without_a_result": 0, "barrier_standard_error_eV": 0.14, "barrier_standard_error_is": "from the 0.14 eV by which such a contact's cells usually scatter", "chemical_potentials_against_the_elements_eV": {"Si": 0.01, "Ge": 0.01, "Hf": -0.89, "Al": -0.29}, "cells": [{"contact_face": "(001)", "contact_strains_percent": [4.6, -1.4], "area_angstrom2": 65.2, "formula": "Al42Ge40Hf16Si40", "electron_barrier_eV": 0.58, "hole_barrier_eV": 0.46, "interface_energy_J_per_m2": 1.03, "k_mesh": [6, 2, 1], "largest_force_eV_per_angstrom": 0.068, "relaxation_settled": true, "thickest_mixed_layer_angstrom": 0.1, "contact_atoms": 58, "contact_atoms_over_3.6_angstrom_from_the_semiconductors": 40, "structure_from_the_learned_potential": {"lattice_angstrom": [[0.0, 5.545, 0.0], [-11.762, 0.0, 0.0], [-4.665, 2.748, 40.793]], "species": ["Al", "Al", "Al", "Al", "Al", "Al", "Al", "Al", "Al", "Al", "Al", "Al", "Hf", "Hf", "Hf", "Hf", "Si", "Si", "Ge", "Ge", "Si", "Al", "Ge", "Si", "Si", "Ge", "Si", "Ge", "Si", "Ge", "Si", "Si", "Ge", "Si", "Ge", "Ge", "Si", "Si", "Si", "Ge", "Ge", "Ge", "Si", "Si", "Si", "Ge", "Ge", "Ge", "Si", "Si", "Si", "Ge", "Ge", "Ge", "Si", "Si", "Si", "Ge", "Ge", "Ge", "Si", "Si", "Si", "Ge", "Ge", "Ge", "Si", "Si", "Si", "Ge", "Ge", "Ge", "Si", "Si", "Si", "Ge", "Ge", "Ge", "Ge", "Ge", "Ge", "Si", "Si", "Si", "Si", "Ge", "Ge", "Si", "Ge", "Si", "Ge", "Ge", "Al", "Si", "Ge", "Ge", "Si", "Si", "Hf", "Hf", "Hf", "Hf", "Al", "Al", "Al", "Al", "Al", "Al", "Al", "Al", "Al", "Al", "Al", "Al", "Al", "Al", "Al", "Al", "Hf", "Hf", "Hf", "Hf", "Al", "Al", "Al", "Al", "Al", "Al", "Al", "Al", "Hf", "Hf", "Hf", "Hf", "Al", "Al", "Al", "Al"], "cartesian_positions_angstrom": [[-1.543, 4.744, -16.185], [-4.549, 2.0, -16.193], [-7.423, 2.005, -16.187], [-10.42, 1.953, -16.181], [-1.555, 1.945, -16.178], [-4.533, 4.805, -16.184], [-10.424, 4.743, -16.173], [-7.432, 4.801, -16.178], [-3.046, 3.384, -14.355], [-8.914, 3.367, -14.316], [-0.11, 0.491, -14.106], [-5.99, 0.704, -14.1], [-8.936, 0.607, -13.935], [-5.948, 3.49, -13.93], [-0.115, 3.234, -13.91], [-3.063, 0.615, -13.889], [-4.543, 2.118, -12.074], [-10.112, 2.158, -12.018], [-1.556, 4.693, -12.004], [-10.355, 4.641, -11.986], [-2.0, 2.268, -11.958], [-7.438, 2.038, -11.966], [-7.616, 4.65, -11.952], [-4.172, 4.514, -11.948], [-11.757, 5.408, -9.923], [-5.82, 1.495, -9.831], [-3.975, 5.491, -9.793], [-1.945, 1.313, -9.749], [-7.796, 0.072, -9.775], [-9.859, 1.372, -9.737], [-1.965, 2.749, -7.839], [-5.871, 2.802, -7.838], [-0.013, 4.124, -7.881], [-9.799, 2.796, -7.837], [-7.827, 4.171, -7.843], [-3.912, 4.143, -7.82], [0.001, -0.011, -5.911], [-7.842, 0.005, -5.878], [-3.916, 0.004, -5.877], [-1.952, 1.381, -5.872], [-9.802, 1.389, -5.884], [-5.879, 1.385, -5.889], [-9.802, 2.772, -3.921], [-5.881, 2.772, -3.921], [-1.96, 2.772, -3.921], [0.0, 4.158, -3.921], [-7.841, 4.158, -3.921], [-3.921, 4.158, -3.921], [-7.841, 0.0, -1.96], [-3.921, 0.0, -1.96], [0.0, 0.0, -1.96], [-9.802, 1.386, -1.96], [-5.881, 1.386, -1.96], [-1.96, 1.386, -1.96], [-5.881, 2.772, 0.0], [-1.96, 2.772, 0.0], [-9.802, 2.772, 0.0], [-7.841, 4.158, 0.0], [-3.921, 4.158, 0.0], [0.0, 4.158, 0.0], [-3.921, 0.0, 1.96], [0.0, 0.0, 1.96], [-7.841, 0.0, 1.96], [-5.881, 1.386, 1.96], [-1.96, 1.386, 1.96], [-9.802, 1.386, 1.96], [-1.96, 2.772, 3.921], [-9.802, 2.772, 3.921], [-5.881, 2.772, 3.921], [-3.921, 4.158, 3.921], [0.0, 4.158, 3.921], [-7.841, 4.158, 3.921], [0.004, 0.003, 5.88], [-7.843, -0.011, 5.911], [-3.924, 0.006, 5.87], [-1.955, 1.385, 5.891], [-9.798, 1.389, 5.886], [-5.886, 1.38, 5.873], [-3.925, 4.129, 7.8], [-0.002, 4.173, 7.848], [-7.828, 4.118, 7.877], [-1.957, 2.805, 7.838], [-9.802, 2.786, 7.847], [-5.88, 2.744, 7.842], [-3.868, 5.517, 9.732], [-9.731, 1.36, 9.752], [-5.904, 1.307, 9.754], [-0.038, 0.066, 9.792], [-2.01, 1.495, 9.831], [-7.841, 5.387, 9.926], [-3.56, 4.565, 11.926], [-0.198, 4.623, 11.964], [-0.381, 2.009, 11.988], [-5.847, 2.226, 11.978], [-9.215, 4.618, 11.999], [-6.272, 4.668, 12.006], [-9.469, 2.141, 12.033], [-3.273, 2.087, 12.094], [-4.765, 0.602, 13.914], [-7.697, 3.218, 13.929], [-1.849, 3.452, 13.956], [-10.635, 0.584, 13.951], [-7.707, 0.474, 14.128], [-1.821, 0.673, 14.15], [-10.66, 3.342, 14.337], [-4.773, 3.363, 14.386], [-0.378, 4.772, 16.198], [-9.153, 4.721, 16.193], [-3.282, 4.779, 16.2], [-6.265, 1.926, 16.199], [-9.158, 1.931, 16.199], [-6.275, 4.726, 16.202], [-0.385, 1.978, 16.211], [-3.268, 1.974, 16.212], [-1.832, 3.361, 18.32], [-10.651, 0.582, 18.306], [-7.712, 3.341, 18.32], [-4.772, 0.579, 18.308], [-10.65, 3.356, 18.39], [-7.709, 0.568, 18.396], [-4.773, 3.351, 18.389], [-1.831, 0.586, 18.401], [-3.301, 1.965, 20.407], [-0.36, 4.742, 20.407], [-9.178, 1.964, 20.405], [-6.239, 4.732, 20.405], [-3.302, 4.737, 20.408], [-0.36, 1.97, 20.406], [-9.18, 4.738, 20.406], [-6.242, 1.96, 20.406], [-4.769, 3.338, 22.415], [-1.826, 0.581, 22.424], [-10.646, 3.358, 22.41], [-7.703, 0.575, 22.423], [-1.828, 3.353, 22.508], [-10.647, 0.587, 22.492], [-7.708, 3.347, 22.502], [-4.767, 0.567, 22.493]]}, "structure_relaxed_in_r2scan": {"lattice_angstrom": [[0.0, 5.545, 0.0], [-11.762, 0.0, 0.0], [-4.669, 2.752, 40.754]], "species": ["Al", "Al", "Al", "Al", "Al", "Al", "Al", "Al", "Al", "Al", "Al", "Al", "Hf", "Hf", "Hf", "Hf", "Si", "Si", "Ge", "Ge", "Si", "Al", "Ge", "Si", "Si", "Ge", "Si", "Ge", "Si", "Ge", "Si", "Si", "Ge", "Si", "Ge", "Ge", "Si", "Si", "Si", "Ge", "Ge", "Ge", "Si", "Si", "Si", "Ge", "Ge", "Ge", "Si", "Si", "Si", "Ge", "Ge", "Ge", "Si", "Si", "Si", "Ge", "Ge", "Ge", "Si", "Si", "Si", "Ge", "Ge", "Ge", "Si", "Si", "Si", "Ge", "Ge", "Ge", "Si", "Si", "Si", "Ge", "Ge", "Ge", "Ge", "Ge", "Ge", "Si", "Si", "Si", "Si", "Ge", "Ge", "Si", "Ge", "Si", "Ge", "Ge", "Al", "Si", "Ge", "Ge", "Si", "Si", "Hf", "Hf", "Hf", "Hf", "Al", "Al", "Al", "Al", "Al", "Al", "Al", "Al", "Al", "Al", "Al", "Al", "Al", "Al", "Al", "Al", "Hf", "Hf", "Hf", "Hf", "Al", "Al", "Al", "Al", "Al", "Al", "Al", "Al", "Hf", "Hf", "Hf", "Hf", "Al", "Al", "Al", "Al"], "cartesian_positions_angstrom": [[-1.543, 4.735, -16.165], [-4.541, 1.99, -16.173], [-7.413, 1.995, -16.179], [-10.424, 1.95, -16.162], [-1.554, 1.95, -16.151], [-4.531, 4.787, -16.161], [-10.422, 4.738, -16.161], [-7.421, 4.791, -16.163], [-3.049, 3.376, -14.32], [-8.901, 3.35, -14.332], [-0.114, 0.472, -14.053], [-5.993, 0.714, -14.064], [-8.931, 0.588, -13.91], [-5.954, 3.489, -13.934], [-0.095, 3.218, -13.873], [-3.072, 0.606, -13.857], [-4.554, 2.116, -12.073], [-10.08, 2.138, -12.003], [-1.591, 4.649, -11.953], [-10.352, 4.632, -11.971], [-1.946, 2.21, -11.97], [-7.409, 2.025, -11.97], [-7.668, 4.59, -11.936], [-4.199, 4.506, -11.954], [-11.755, 5.398, -9.898], [-5.818, 1.51, -9.841], [-3.979, 5.487, -9.794], [-1.931, 1.307, -9.735], [-7.8, 0.064, -9.766], [-9.879, 1.358, -9.713], [-1.972, 2.762, -7.837], [-5.875, 2.816, -7.831], [-0.014, 4.12, -7.869], [-9.795, 2.803, -7.829], [-7.831, 4.184, -7.826], [-3.915, 4.156, -7.818], [-0.002, -0.004, -5.911], [-7.841, 0.015, -5.869], [-3.919, 0.01, -5.875], [-1.959, 1.386, -5.878], [-9.802, 1.392, -5.884], [-5.882, 1.393, -5.889], [-9.802, 2.772, -3.921], [-5.881, 2.772, -3.921], [-1.96, 2.772, -3.921], [0.0, 4.158, -3.921], [-7.841, 4.158, -3.921], [-3.921, 4.158, -3.921], [-7.841, 0.0, -1.96], [-3.921, 0.0, -1.96], [0.0, 0.0, -1.96], [-9.802, 1.386, -1.96], [-5.881, 1.386, -1.96], [-1.96, 1.386, -1.96], [-5.881, 2.772, 0.0], [-1.96, 2.772, 0.0], [-9.802, 2.772, 0.0], [-7.841, 4.158, 0.0], [-3.921, 4.158, 0.0], [0.0, 4.158, 0.0], [-3.921, 0.0, 1.96], [0.0, 0.0, 1.96], [-7.841, 0.0, 1.96], [-5.881, 1.386, 1.96], [-1.96, 1.386, 1.96], [-9.802, 1.386, 1.96], [-1.96, 2.772, 3.921], [-9.802, 2.772, 3.921], [-5.881, 2.772, 3.921], [-3.921, 4.158, 3.921], [0.0, 4.158, 3.921], [-7.841, 4.158, 3.921], [0.005, 0.015, 5.87], [-7.839, -0.006, 5.913], [-3.919, 0.014, 5.869], [-1.953, 1.394, 5.892], [-9.798, 1.395, 5.889], [-5.882, 1.385, 5.878], [-3.922, 4.148, 7.8], [0.001, 4.191, 7.832], [-7.825, 4.119, 7.874], [-1.954, 2.823, 7.832], [-9.804, 2.796, 7.845], [-5.87, 2.758, 7.838], [-3.863, 5.518, 9.739], [-9.715, 1.35, 9.735], [-5.917, 1.312, 9.744], [-0.039, 0.06, 9.785], [-2.017, 1.521, 9.845], [-7.838, 5.383, 9.913], [-3.547, 4.543, 11.936], [-0.148, 4.566, 11.952], [-0.408, 1.997, 11.998], [-5.865, 2.197, 11.983], [-9.23, 4.608, 11.993], [-6.244, 4.639, 11.969], [-9.495, 2.113, 12.031], [-3.257, 2.076, 12.102], [-4.759, 0.596, 13.888], [-7.714, 3.193, 13.895], [-1.852, 3.46, 13.967], [-10.651, 0.564, 13.934], [-7.708, 0.447, 14.077], [-1.821, 0.689, 14.117], [-10.674, 3.325, 14.356], [-4.77, 3.359, 14.363], [-0.388, 4.766, 16.197], [-9.153, 4.716, 16.19], [-3.282, 4.767, 16.192], [-6.265, 1.929, 16.185], [-9.152, 1.928, 16.19], [-6.277, 4.717, 16.197], [-0.395, 1.974, 16.215], [-3.273, 1.97, 16.209], [-1.831, 3.354, 18.329], [-10.651, 0.577, 18.302], [-7.715, 3.339, 18.314], [-4.773, 0.58, 18.315], [-10.656, 3.349, 18.354], [-7.71, 0.571, 18.348], [-4.773, 3.353, 18.356], [-1.834, 0.581, 18.361], [-3.3, 1.965, 20.401], [-0.361, 4.738, 20.389], [-9.176, 1.966, 20.388], [-6.242, 4.733, 20.394], [-3.306, 4.738, 20.4], [-0.36, 1.967, 20.402], [-9.18, 4.736, 20.388], [-6.241, 1.962, 20.393], [-4.774, 3.343, 22.439], [-1.825, 0.578, 22.436], [-10.645, 3.354, 22.428], [-7.709, 0.58, 22.431], [-1.83, 3.35, 22.49], [-10.65, 0.583, 22.463], [-7.709, 3.352, 22.474], [-4.767, 0.567, 22.476]]}}], "notes_on_the_results": {"notes": ["the search could add or remove atoms at the chemical potentials given, as if from a reservoir, and the interface energy includes what that gained; had the two crystals been their only source, with pure elements left over, the same cells would give 1.25 J/m², or less if those elements reacted in turn"]}, "run_times": ["structure search with the learned potential PET-MAD (138 atoms): 1,105 s on 16 vCPUs (AMD EPYC).", "r²SCAN relaxation in our DFT code (138 atoms): 141 s on 16 vCPUs (AMD EPYC).", "r²SCAN single point in our DFT code (138 atoms): 464 s on 16 vCPUs (AMD EPYC)."]}